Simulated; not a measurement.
{"formula": "Sr2IrTaO6", "space_group": "Fm-3m", "property": "elastic stiffness", "method": {"name": "r²SCAN, from the stresses under strains of about 1% with the atoms relaxed, at 0 K", "program": "dft", "known_error": "In our tests of r²SCAN on semiconductors and insulators without moments, the bulk modulus was typically 6% from the measured one (167 crystals), and the shear modulus 4%, mostly too high (57)."}, "notes": ["The constants are the independent ones, in Voigt's notation.", "The first three moduli are a polycrystal's, as Hill's means of Reuss's and Voigt's bounds, and they give the sound speeds and the Debye temperature. The hydrostatic bulk modulus is a single crystal's, in the limit of zero pressure. The minimum conductivity is Cahill's estimate of what vibrations alone would carry in the same solid fully disordered, at high temperature, and isn't the crystal's.", "An elastically stable crystal can still have unstable vibrations.", "The values leave out spin–orbit coupling.", "The remaining notes are on the crystal's structure and ground state.", "In our tests on compounds of Rh, Ir, Pd, Pt or Au with oxygen or a halogen, the gap in r²SCAN was typically 30 to 50% narrower than HSE06's, which may itself be too wide.", "With spin–orbit coupling a gap in r²SCAN is usually too narrow, so it needn't be nearer the real one than the gap without."], "structure": {"cell": {"a": 7.981}, "sites": [["Sr", "8c", 0.25, 0.25, 0.25], ["Ir", "4a", 0, 0, 0], ["Ta", "4b", 0.5, 0.5, 0.5], ["O", "24e", 0.2537, 0, 0]], "relaxed_in": "r²SCAN", "starting_structure": "a calculated one from the Alexandria database"}, "values": {"bulk_modulus_GPa": 197, "shear_modulus_GPa": 85.0, "young_modulus_GPa": 223, "poisson_ratio": 0.31, "elastically_stable": true, "elastic_constants_GPa": {"C11": 403, "C12": 94.7, "C44": 55.9}, "density_g_per_cm3": 8.42, "hydrostatic_bulk_modulus_GPa": 197, "bulk_modulus_bounds_GPa": [197, 197], "shear_modulus_bounds_GPa": [74.9, 95.2], "universal_anisotropy_index": 1.3, "bulk_over_shear_modulus": 2.32, "young_moduli_along_x_y_z_GPa": [367, 367, 367], "linear_compressibilities_along_x_y_z_per_TPa": [1.69, 1.69, 1.69], "longitudinal_sound_speed_km_per_s": 6.08, "transverse_sound_speed_km_per_s": 3.18, "mean_sound_speed_km_per_s": 3.56, "debye_temperature_K": 454, "minimum_lattice_thermal_conductivity_W_per_m_K": 1.3}, "ground_state": {"method": "r²SCAN", "program": "dft", "energy_above_hull_meV_per_atom": 21, "magnetic_order": "none"}, "run_times": {"this_property": ["r²SCAN relaxation in a fixed cell for the elastic constants, 2 runs (10 atoms, 5×5×5 k-mesh, 4 steps): 27 to 28 s each on 4 vCPUs (Intel Xeon)."]}}